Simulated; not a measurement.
{"formula": "LiBH4", "space_group": "Pnma", "property": "relaxed structure and ground state", "method": {"name": "rev-vdW-DF2", "program": "VASP 6.6.1", "in_general": "The crystal is relaxed with density functional theory in VASP, a plane-wave PAW code, using rev-vdW-DF2, a nonlocal van der Waals functional, with spin. DFT starts from a learned potential's guess (PET-MAD or PET-OMat) where that lies near the starting structure, and from the starting structure too where the guess goes far. A few collinear magnetic orders are tried wherever a moment survives, and the relaxation keeps the starting symmetry unless such an order lowers it. All this is at 0 K, for perfectly ordered crystals, without zero-point energy, spin–orbit coupling or a Hubbard U. VASP gives the energies, forces and stresses, and our own optimiser moves the atoms and the cell, with the stress corrected for the finite cutoff."}, "structure": {"cell": {"a": 7.068, "b": 4.362, "c": 6.576}, "sites": [["Li", "4c", 0.1579, 0.25, 0.1123], ["B", "4c", 0.3061, 0.25, 0.4293], ["H", "4c", 0.4014, 0.25, 0.2725], ["H", "4c", 0.4092, 0.25, 0.5792], ["H", "8d", 0.203, 0.024, 0.4284]], "relaxed_in": "rev-vdW-DF2", "starting_structure": "a calculated one from the Materials Project", "before_relaxation": {"space_group": "Pnma", "cell": {"a": 6.951, "b": 4.338, "c": 6.62}, "sites": [["Li", "4c", 0.1598, 0.25, 0.1091], ["B", "4c", 0.3035, 0.25, 0.4283], ["H", "4c", 0.3998, 0.25, 0.2741], ["H", "4c", 0.4082, 0.25, 0.5756], ["H", "8d", 0.199, 0.0253, 0.4274]]}}, "values": {"volume_Å3_per_atom": 8.45, "density_g_per_cm3": 0.71, "formation_energy_eV_per_atom": -0.343, "band_gap_eV": 6.9, "least_direct_gap_eV": 6.92, "magnetic_order": "none"}, "notes_on_the_results": {"notes": ["Relaxed LiBH₄: space group Pnma, 24 atoms in the primitive cell, 8.45 Å³ per atom, 0.71 g/cm³", "Neighbours: Li has 9 H at 1.96 to 2.32 Å. B has 4 H at 1.23 Å. H1 has 1 B at 1.23 Å and 2 Li at 1.96 and 2.02 Å. H2 has 1 B at 1.23 Å and 3 Li (1 at 2.16 and 2 at 2.24 Å). H3 has 1 B at 1.23 Å and 2 Li at 1.96 and 2.32 Å. The shortest Li–B distance is 2.33 Å and Li–Li 3.45 Å.", "Formation energy: −0.343 eV per atom, from bcc Li (space group Im-3m), α-rhombohedral B (space group R-3m) and H₂ molecules.", "Magnetism: no moments survive from a start with parallel spins.", "Band gap (rev-vdW-DF2): 6.90 eV, indirect, from Γ to a point near k = (0, 0, 0.17). At their nearest, the two edges' k-points lie 0.16 Å⁻¹ apart. The least direct gap is 6.92 eV, at a point near k = (0, 0, 0.08). Here k is in the reciprocal axes of the conventional cell."]}, "run_times": {"this_calculation": ["VASP, rev-vdW-DF2 single point, 2 runs (24 atoms): 23 s (24 k-points, spin-polarised, light settings) and 34 s (90 k-points) on 32 vCPUs.", "The learned potential PET-OMat, finite-difference Hessian to precondition DFT's relaxation (24 atoms): 8 s on 4 vCPUs (Intel Xeon).", "VASP, rev-vdW-DF2 relaxation (24 atoms, 24 k-points, 3 steps): 56 s on 32 vCPUs (AMD EPYC).", "VASP, rev-vdW-DF2 single point with band energies (24 atoms, 48 k-points, bands at 106 k-points): 82 s on 32 vCPUs (AMD EPYC).", "Together these used 1.7 vCPU-hours."]}}